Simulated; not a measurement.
{"formula": "NiGeS3", "space_group": "Amm2", "property": "relaxed structure and formation energy", "method": {"name": "r²SCAN+rVV10", "program": "dft", "known_error": "On layered crystals in our tests, it missed measured formation enthalpies by 0.08 eV per atom and volumes by 1.9% on average. Its competing phases and elements may have used any of our builds. Put on one zero, their energies agreed within 0.13 meV per atom in nine of ten, but about one magnetic run in fifty ended in another state."}, "notes": ["The hull is built from a list of measured and predicted phases of these elements, in the same method. Most of those were relaxed by a learned potential and then loosely by DFT, which in a few left the potential's cell as it was.", "In our tests the cohesive energies of 22 transition metals missed by 0.4 eV per atom on average, and a compound carries its elements' errors in proportion.", "A label such as S1 counts that element's sites, in the structure's order."], "caution": "Some of these results are doubtful; see the notes after them.", "structure": {"cell": {"a": 3.332, "b": 6.245, "c": 11.984}, "sites": [["Ni", "2a", 0, 0, 0], ["Ge", "2b", 0.5, 0, 0.401], ["S", "2a", 0, 0, 0.2805], ["S", "4e", 0.5, 0.2244, 0.0234]], "relaxed_in": "r²SCAN+rVV10", "before_relaxation": {"source": "a calculated one from the Alexandria database", "space_group": "Amm2", "cell": {"a": 3.365, "b": 6.284, "c": 13.279}, "sites": [["Ni", "2a", 0, 0, 0], ["Ge", "2b", 0.5, 0, 0.408], ["S", "2a", 0, 0, 0.298], ["S", "4e", 0.5, 0.2215, 0.021]]}}, "values": {"formation_energy_eV_per_atom": -0.322, "energy_above_hull_meV_per_atom": 124, "cohesive_energy_eV_per_atom": 3.96, "band_gap_eV": 0.63, "gap_is_direct": false, "least_direct_gap_eV": 0.87, "density_g_per_cm3": 3.03, "volume_Å3_per_atom": 24.94, "magnetic_order": "none", "dimensions_of_bonding": 2, "is_polar": true, "nearest_neighbours_Å": {"Ni–S": 2.19, "Ge–S": 2.21}, "neighbours": {"Ni": "4 S at 2.19 Å [NiS₄ square, angles 79 to 99°]", "Ge": "4 S (2 at 2.21 and 2 at 2.26 Å) [GeS₄ tetrahedron, angles 98 to 115°]", "S1": "2 Ge at 2.21 Å (98° apart)", "S2": "2 Ni at 2.19 Å and 1 Ge at 2.26 Å"}, "shortest_distances_of_other_pairs_Å": {"Ni–Ni": 3.33, "Ge–Ge": 3.33, "Ni–Ge": 3.73}, "lowest_mixture_of_other_formulas": [{"formula": "GeS2", "space_group": "I-42d", "share_of_atoms": 0.514, "formation_energy_eV_per_atom": -0.399, "structure_is_from": "the Materials Project"}, {"formula": "Ni3S4", "space_group": "Fd-3m", "share_of_atoms": 0.4, "formation_energy_eV_per_atom": -0.506, "structure_is_from": "the Materials Project"}, {"formula": "NiGeS", "space_group": "Pmn2_1", "share_of_atoms": 0.086, "formation_energy_eV_per_atom": -0.446, "structure_is_from": "our own calculations"}], "energy_above_that_mixture_meV_per_atom": 124}, "notes_on_the_results": {"notes": ["DFT reaches this structure both by itself and after a learned potential has taken the relaxation's first steps. No distortion of lower symmetry was looked for, except any that an order of spins or orbitals brings, so the crystal may be unstable against one.", "With a gap as narrow as this crystal's, r²SCAN+rVV10 can put the wrong valley lowest, as it does in Ge.", "Through its 4 S, Ni shares edges with 2 Ni, and corners with 4 Ge. Through its 4 S, Ge shares corners with 4 Ni and 2 Ge (Ge–S–Ge 98°).", "The strongest bonds, judged by their lengths, form layers, and the shortest contact between those is Ni–S at 3.36 Å.", "The formation energy is relative to ferromagnetic fcc Ni, diamond Ge and orthorhombic S₈.", "Another structure of this formula, one built by analogy with a form of PdGeS₃, in space group C2/m, lies 92 meV per atom below the crystal. That structure has a formation energy of −0.414 eV per atom and 20.2 Å³ per atom, and is listed with 10 atoms in its primitive cell. On its own mesh of k-points, that structure's gap is 1.0 eV in r²SCAN+rVV10.", "No lower state came from starting with parallel spins.", "The band gap is indirect, from Γ to a point near k = (0.27, 0.5, 0.46). The least direct gap lies at a point near k = (0.28, 0.51, 0). Here k is in the reciprocal axes of the conventional cell.", "At its size, the gap in r²SCAN+rVV10 is typically 20 to 40% too narrow, by our tests, and can be under half the real one."]}, "run_times": {"relaxation_and_ground_state": ["The learned potential PET-OMat, first guess at the structure, which DFT may not use (5 atoms): 7 s on 4 vCPUs (Intel Xeon).", "r²SCAN+rVV10 single point, 6 runs (5 atoms): from 4 s (120 k-points, light settings) to 12 s (60 k-points, spin-polarised) on 4 vCPUs, summing to 52 s.", "r²SCAN+rVV10 relaxation, 4 runs (5 atoms): from 11 s (168 k-points, 2 steps) to 24 s (112 k-points, 11 steps) on 4 vCPUs (AMD EPYC), summing to 61 s.", "r²SCAN+rVV10 relaxation (5 atoms, 288 k-points, 2 steps): 6 s on 16 vCPUs (AMD EPYC).", "r²SCAN+rVV10 single point with band energies, 2 runs (5 atoms, 192 k-points): 11 s (bands at 38 k-points) and 15 s (bands at 198 k-points) on 4 vCPUs.", "Together these used 11 vCPU-minutes."]}}